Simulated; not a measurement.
{"fragment": "BOC(CH3)(CHC(CH3)(O))", "formula": "BC5H7O2", "face": "Ni(111)", "about": "Part of a network of reactions for the thermal atomic layer deposition of Ni on itself. The slab was cut from the crystal at rev-vdW-DF2's lattice (a = 3.497 Å), and is 6.1 Å thick, with its lowest 50% of atoms held. It's a magnet in rev-vdW-DF2, with up to 0.7 μB on an atom, and the learned potentials that proposed its structures take no spin. In rev-vdW-DF2's tests of this slab with Cl, CO and an adatom, a finer k-mesh than the energies' moved an energy of adsorption by up to 0.01 eV (0.8%), a wider cell (where the site was the same) by 0.007 eV (0.4%), and more held layers by 0.01 eV (0.6%), where the percentages are of those energies' mean size. r²SCAN+rVV10 makes the clean slab a stronger magnet than rev-vdW-DF2 does (0.81 μB an atom against 0.65), and can stand apart on it: counted from CH₄ and H₂, it puts a C atom 0.48 eV higher, against at most 0.13 on the pure metals without spin.", "method": "Plane-wave PAW DFT. rev-vdW-DF2 made the structures and vibrations, from starts that learned potentials proposed, and r²SCAN+rVV10, optB88-vdW and RPBE are single points on those structures. optB88-vdW is close kin to rev-vdW-DF2, so their agreement shows little, and RPBE has no dispersion, so it binds large fragments too weakly. A star marks what is adsorbed. Each fragment is alone in its cell on a clean face, where a film that grows is crowded and rough. Energies are electronic, with no zero-point energy unless they say so. The slab is Ni64, with its lowest 32 atoms held, in a cell of 0.85 nm² by 22.5 Å, with a dipole correction. Its k-mesh is 2×2 shifted for structures and 3×3 shifted for energies, which are extrapolated from a Gaussian smearing of 0.2 eV. Each energy had a search for lower electronic states. rev-vdW-DF2's also tested for a magnet, and the other methods have spin only where it found one. Free molecules and solids were relaxed in rev-vdW-DF2 too, in cells and meshes of their own, and each method has one cutoff for them and the slab. Atoms count as bonded within 1.22 times the sum of their covalent radii plus 0.1 Å, and hollows of different stacking aren't told apart. Wavenumbers are with the slab held still, so by the reduced mass the stretch of a bond to one of its atoms is too low, by up to about half where that atom is much the lighter.", "search": "The learned potential PET-MAD relaxed 112 starts, which were made by docking it at random sites. It then tried 96 changes to the lowest. Another learned potential relaxed 144 more starts. DFT relaxed 5 of the proposed structures.", "known_errors": ["Against 9 binding energies of H, O and small molecules on Ru, Rh and Ir, derived from measurements, the mean absolute error was 0.33 eV (29% of the mean size) in rev-vdW-DF2, 0.49 (43%) in r²SCAN+rVV10, 0.33 (29%) in optB88-vdW and 0.29 (25%) in RPBE. In rev-vdW-DF2, all of them were too strong. RPBE's error is mostly that of NH₃ and two alkanes, which it binds too weakly or not at all. In rev-vdW-DF2, 7 differences between them of over 0.2 eV (0.61 on average) were 25% off, and 100% had the right sign. So rev-vdW-DF2 missed our pass mark (0.2 eV and 25%, with differences under 50% off and 85% right in sign). Trends between faces are barely tested. No measured case had a halogen, a precursor or a large ligand, or was on Mo or a compound.", "A random 75 early fragments were searched again, about three times as hard and from another seed. In rev-vdW-DF2 that found a state over 0.1 eV lower (3% of a mean formation energy) in 6 of them, by at most 0.8 eV. The larger ones among them had had about 50 to 65 starts on PET-MAD, where later ones have 112."], "first_starts_that_became_something_else_on_PET-MAD": {"cyclo[BC(CH3)(CHC(CH3)(O))O]*": 49, "cyclo[BOC(CH3)CHC(CH3)O]*": 2}, "formation_energy_eV": {"reaction": "BH3(g) + 2 H2O(g) + 5 CH4(g) → BOC(CH3)(CHC(CH3)(O))* + 10 H2(g)", "rev-vdW-DF2": 2.54, "r²SCAN+rVV10": 3.09, "optB88-vdW": 2.54, "RPBE": 5.48, "range": "2.94 eV, 86% of their mean size (0.55 eV without RPBE)", "signs": "agree"}, "in_rev-vdW-DF2": {"bonded": "B to 3 Ni; C to 1 Ni (×2); C to 2 Ni; O to 2 Ni", "bonds_to_the_slab_Å": {"B1–Ni(s)": [1.93, 1.98, 2.0], "C3–Ni(s)": [2.02], "C8–Ni(s)": [2.17, 2.31], "C10–Ni(s)": [2.0], "O15–Ni(s)": [1.97, 2.09]}, "own_bonds_Å": {"B1–O2": 1.36, "O2–C3": 1.44, "C3–C4": 1.5, "C3–C8": 1.45, "C8–C10": 1.46, "C10–C11": 1.51, "C10–O15": 1.35}, "bader_charge_e": -0.43, "bader_charges_e": {"B1": 0.86, "O2": -1.29, "C3": 0.36, "C4": 0.04, "C8": -0.12, "C10": 0.52, "C11": 0.02, "O15": -1.02}, "work_function_eV": {"clean": 5.33, "with_it": 4.39}, "d_band_centre_of_the_bonded_atoms_when_clean_eV": -1.46, "moment_of_the_cell_μB": {"clean": 41.45, "with_it": 39.24}, "largest_move_of_a_slab_atom_Å": 0.28, "wavenumbers_cm-1": "81 113 129 167 180 205 219 237 257 292 311 348 362 405 429 443 466 533 610 742 826 868 930 980 989 996 1052 1147 1183 1226 1246 1342 1349 1374 1403 1405 1416 1425 2905 2909 2964 2983 3018 3021 3025", "poses_and_their_eV_above_it_on_the_structures_mesh": [["B to 3 Ni; C to 1 Ni (×2); C to 2 Ni; O to 2 Ni", 0.0], ["B to 3 Ni; C to 1 Ni (×3); O to 2 Ni", 0.06], ["B to 3 Ni; C to 1 Ni (×3); O to 1 Ni", 0.08], ["B to 3 Ni; C to 1 Ni (×3); O to 2 Ni", 0.11]], "structure_Å": "B1 0.00 0.00 1.35; O2 -0.61 0.39 2.50; C3 -1.82 1.13 2.23; C4 -2.94 0.57 3.05; H5 -2.67 0.62 4.12; H6 -3.12 -0.49 2.80; H7 -3.88 1.12 2.88; C8 -1.71 2.56 2.04; H9 -2.58 3.12 2.42; C10 -0.49 3.34 1.98; C11 -0.35 4.54 2.89; H12 -1.29 5.10 2.96; H13 0.44 5.21 2.52; H14 -0.06 4.19 3.89; O15 0.67 2.73 1.63; Ni(s) -1.07 -0.76 -0.07; Ni(s) 1.41 -0.71 0.15; Ni(s) 0.30 1.46 0.01; Ni(s) -2.23 1.41 0.27; Ni(s) -1.09 3.63 0.09; Ni(s) 1.48 3.60 0.07"}, "doubts": ["Some of these results are doubtful; see the notes after them."], "notes_on_the_results": {"doubts": ["In DFT 1 of its 5 starts didn't stay whole, and the lowest of those became cyclo[BC(CH3)(CHC(CH3)(O))O]*, so this minimum may be a high and short-lived one, whose energy is no guide to how strongly the face binds it."]}, "run_times": ["a search for a fragment's poses with the learned potential PET-MAD (79 atoms): 738 s on 16 vCPUs (Intel Xeon).", "relaxations with a learned potential, and not DFT (79 atoms): 25 s on one shared H100.", "rev-vdW-DF2 relaxation of a slab, 6 runs (64 to 79 atoms): 78 to 905 s each on 16 vCPUs (AMD EPYC, Intel Xeon).", "rev-vdW-DF2 single point on a slab, with a search for lower electronic states, 4 runs (64 to 79 atoms): 145 to 693 s each on 16 vCPUs (AMD EPYC, Intel Xeon).", "r²SCAN+rVV10 single point on a slab, with a search for lower electronic states, 2 runs (64 to 79 atoms): 521 to 550 s each on 16 vCPUs (AMD EPYC, Intel Xeon).", "optB88-vdW single point on a slab, with a search for lower electronic states, 2 runs (64 to 79 atoms): 158 to 160 s each on 16 vCPUs (AMD EPYC).", "RPBE single point on a slab, with a search for lower electronic states, 2 runs (64 to 79 atoms): 316 to 406 s each on 16 vCPUs (Intel Xeon).", "rev-vdW-DF2 force constants of an adsorbate by finite differences in the DFT code, 3 runs (79 atoms): 616 to 1,783 s each on 16 vCPUs (AMD EPYC, Intel Xeon)."]}